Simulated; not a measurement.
{"what": "The passage of one Zr atom through monolayer GaS with one S vacancy in the upper face.", "series": ["Metals through monolayer GaS with one S vacancy in the upper face (the metal changes)", "Zr through openings in monolayer GaS (the opening changes)", "Zr through sheets with one chalcogen vacancy in the upper face (the sheet changes)"], "method": "Plane-wave PAW DFT in our DFT code, with a smooth cutoff about 360 eV, Gaussian smearing of 0.01 eV, a dipole correction and a search for lower electronic states at each minimum and top. Structures, and every value that names no other method, are from r²SCAN+rVV10 on Γ alone, at its own lattice constant. The values of HSE06+rVV10, rev-vdW-DF2, RPBE are single points at those structures, and not their own minima or saddles. HSE06's rVV10 has our DFT code's own fitted damping. RPBE has no dispersion. Each value under energies includes the change that r²SCAN+rVV10 gave on a Γ-centred 3×3 k-mesh. The periodic cell is neutral, with one guest, and the sheet free-standing, with no substrate, metal film or field. Energies are static, with no zero-point or thermal terms, and with collinear spin and no spin–orbit coupling.", "search": "The learned potential PET-MAD-S 1.6 proposed the structures: it dropped the atom on up to ten spots of each face (or of one, where they're alike) and put it at 16 random places in the sheet, all within 2.7 Å of the defect's middle, and relaxed 11 ways through, of which 3 had their minima relaxed in DFT. The minima and tops given here were then relaxed in r²SCAN+rVV10, with every atom free and the cell fixed, the tops by a climbing elastic band. The atom was also dropped into the widest channel in r²SCAN+rVV10 itself. The path is the lowest over all those hops, which may be joined through copies by symmetry. Hops that looked far lower than the highest weren't climbed. No path was tried on which the atom stays behind in place of one of the sheet's, so a lower route may exist.", "lab_check": "The barriers are unchecked, as we found no measured one for a metal's passage through a known opening. Against related measurements, mostly on supported sheets or bulk crystals, r²SCAN+rVV10 missed two of our marks. Taking a top under the free atom's energy plus 0.3 eV as passable, it gave 4 of 5 reported outcomes (3 of them inferred with DFT's help), but not the only one that was blocked, Au at bilayer silica. For K on graphene it gave a binding 46% (0.46 eV) stronger, and a height just over 7% lower, than those on graphite, against marks of 25% and 7%. It met our marks on 6 bond lengths in graphene's holes (1.2% off on average; 4 are EXAFS fits of N-doped carbon powders) and on adatoms' sites and magnetism (5 of 6 right, but not Co's site).", "known_errors": "The search can miss a lower path or minimum. A second one, with other random starts and twice the effort, moved 5 of 58 random cases' barriers by over 0.1 eV: one down by 0.4 eV (53%), and four up by 8 to 14%. Another learned potential led DFT to a barrier over 0.1 eV lower in 2 of 27 (by 4 to 5%), and to such a deeper minimum in 1 of 28 (by 7% of its binding). Cells about twice as large moved 10 barriers by 0.05 eV on average (1.5% of their mean, but 45% of the smallest), and their binding energies by up to 7%, though the cases that depend most on the k-mesh weren't among them. In 4 cases VASP, on the same structures, differed by up to 0.02 eV in the barrier (at most 8%) and up to 0.13 eV in the binding energy (29% of that one).", "definitions": "A minimum counts if the guest has pulled none of the sheet's atoms from its place and lies within 3.5 Å of the defect's axis, or else only where no other was found. A landing is the lowest such one that an atom dropped from that side relaxed into, which can lie within the sheet, or at which the proposed paths stopped at over 2.8 Å from the middle on that side, if the way from there has the same top. A barrier is the path's top over that landing, so it leaves out the energy to get away again afterwards. The binding energy is the free atom's and the empty sheet's, less that of the deepest minimum that counts, which needn't lie on the path. A height is over the sheet's middle plane, as that lies about the atom. The solid metal is hcp Zr. An atom is out of its place if it has lost over half of its bonds or, except at a landing, if the guest has taken its site. Such exchanges weren't searched for, and can lie much deeper.", "doubts": ["Some of these results are doubtful; see the notes after them."], "empty_sheet": {"cell": "Ga32S31", "unstrained_lattice_constant_A": 3.577, "faces_are_alike": false, "widest_straight_channel_radius_to_the_nuclei_A": 1.96, "cell_moment_muB": {"r²SCAN+rVV10": 0.0, "HSE06+rVV10": 0.0, "rev-vdW-DF2": 0.0, "RPBE": 0.0}, "highest_filled_and_lowest_empty_level_from_the_upper_vacuum_eV": {"r²SCAN+rVV10": [-6.12, -4.05], "HSE06+rVV10": [-6.36, -3.89]}, "about": "This is the lowest form that was found from starts near the plain cut. One whose atoms have hopped to other sites could be lower.", "largest_move_as_the_opening_relaxed_A": 0.27}, "free_atom_moment_muB": {"r²SCAN+rVV10": 4.0, "HSE06+rVV10": 4.0, "rev-vdW-DF2": 2.0, "RPBE": 2.0}, "outcome": "A trap lies on the path, out of which the atom has to climb about 2.3 eV in r²SCAN+rVV10, more than the barrier from above. On the way from below the atom meets a trap, out of which it has to climb about 2.3 eV in r²SCAN+rVV10, more than the barrier from that side.", "energies": {"barrier_from_above_eV": {"r²SCAN+rVV10": 1.37, "HSE06+rVV10": 1.41, "rev-vdW-DF2": 0.97, "RPBE": 0.94}, "barrier_from_below_eV": {"r²SCAN+rVV10": 0.2, "HSE06+rVV10": 0.2, "rev-vdW-DF2": 0.17, "RPBE": 0.12}, "binding_energy_eV": {"r²SCAN+rVV10": 4.8, "HSE06+rVV10": 5.08, "rev-vdW-DF2": 5.22, "RPBE": 4.42}, "top_over_the_free_atom_eV": {"r²SCAN+rVV10": -3.28, "HSE06+rVV10": -3.47, "rev-vdW-DF2": -3.99, "RPBE": -3.23}, "top_over_the_deepest_minimum_eV": {"r²SCAN+rVV10": 1.52, "HSE06+rVV10": 1.61, "rev-vdW-DF2": 1.23, "RPBE": 1.19}, "deepest_minimum_over_the_solid_metal_eV": {"r²SCAN+rVV10": 1.16}, "top_over_the_solid_metal_eV": {"r²SCAN+rVV10": 2.68}}, "agreement": {"barrier_from_above": "The 4 functionals span 0.47 eV (34% of r²SCAN+rVV10's value), and agree on the sign.", "binding_energy": "The 4 functionals span 0.80 eV (17% of r²SCAN+rVV10's value), and agree on the sign.", "top_over_the_free_atom": "The 4 functionals span 0.76 eV (23% of r²SCAN+rVV10's value), and agree on the sign."}, "landing_from_above": {"height_A": 2.96, "nearest_neighbours_A": {"Ga": [2.6, 2.6, 2.93], "S": [2.62, 2.62]}, "guest_hirshfeld_moment_muB": 0.0, "guest_bader_charge_e": 1.35, "largest_move_of_a_sheet_atom_A": 0.47, "cell_moment_muB": {"r²SCAN+rVV10": 0.0, "HSE06+rVV10": 0.0, "rev-vdW-DF2": 0.0, "RPBE": 0.0}, "highest_filled_and_lowest_empty_level_from_the_upper_vacuum_eV": {"r²SCAN+rVV10": [-5.15, -3.96], "HSE06+rVV10": [-5.42, -3.69]}}, "landing_from_below": {"height_A": -3.4, "nearest_neighbours_A": {"S": [2.41, 2.45, 2.46], "Ga": [2.6]}, "guest_hirshfeld_moment_muB": 0.0, "guest_bader_charge_e": 1.64, "sheet_bonds_opened": ["Ga–S from 2.33 to 3.82 Å", "Ga–S from 2.33 to 2.92 Å", "Ga–S from 2.33 to 3.09 Å"], "sheet_bonds_made": ["Ga–Ga from 3.12 to 2.61 Å"], "largest_move_of_a_sheet_atom_A": 1.05, "cell_moment_muB": {"r²SCAN+rVV10": 0.0, "HSE06+rVV10": 0.0, "rev-vdW-DF2": 0.0, "RPBE": 0.0}, "highest_filled_and_lowest_empty_level_from_the_upper_vacuum_eV": {"r²SCAN+rVV10": [-5.17, -4.42], "HSE06+rVV10": [-5.34, -4.27]}}, "deepest_minimum": {"height_A": 0.15, "nearest_neighbours_A": {"Ga": [2.59, 2.59, 2.59, 2.65, 2.65, 2.65], "S": [2.73]}, "guest_hirshfeld_moment_muB": 0.0, "guest_bader_charge_e": 1.29, "sheet_bonds_opened": ["Ga–Ga from 2.47 to 3.19 Å", "Ga–Ga from 2.47 to 3.19 Å", "Ga–Ga from 2.47 to 3.19 Å"], "largest_move_of_a_sheet_atom_A": 0.5, "cell_moment_muB": {"r²SCAN+rVV10": 0.0, "HSE06+rVV10": 0.0, "rev-vdW-DF2": 0.0, "RPBE": 0.0}, "highest_filled_and_lowest_empty_level_from_the_upper_vacuum_eV": {"r²SCAN+rVV10": [-5.85, -4.18], "HSE06+rVV10": [-6.12, -4.06]}}, "top_of_the_path": {"height_A": -3.43, "nearest_neighbours_A": {"S": [2.43, 2.45, 2.48], "Ga": [2.52]}, "guest_hirshfeld_moment_muB": 0.1, "guest_bader_charge_e": 1.69, "sheet_bonds_opened": ["Ga–S from 2.33 to 3.72 Å", "Ga–S from 2.33 to 2.86 Å", "Ga–S from 2.33 to 3.40 Å"], "sheet_bonds_made": ["Ga–Ga from 3.12 to 2.62 Å"], "largest_move_of_a_sheet_atom_A": 0.83, "cell_moment_muB": {"r²SCAN+rVV10": 0.0, "HSE06+rVV10": 0.0, "rev-vdW-DF2": 0.0, "RPBE": 0.0}, "highest_filled_and_lowest_empty_level_from_the_upper_vacuum_eV": {"r²SCAN+rVV10": [-5.15, -4.52], "HSE06+rVV10": [-5.29, -4.4]}, "energy_of_bending_the_sheet_alone_eV": 5.22}, "lower_minimum_with_an_atom_of_the_sheet_out_of_its_place": {"under_the_deepest_that_counts_eV": 0.99, "height_A": -1.52, "from_the_axis_A": 2.18, "nearest_neighbours_A": {"S": [2.42, 2.42, 2.47], "Ga": [2.61, 2.93]}, "sheet_bonds_opened": ["Ga–S from 2.33 to 4.12 Å", "Ga–S from 2.36 to 3.81 Å", "Ga–S from 2.36 to 3.81 Å", "Ga–S from 2.33 to 4.02 Å", "Ga–S from 2.33 to 4.02 Å"], "sheet_bonds_made": ["Ga–Ga from 3.12 to 2.40 Å", "Ga–Ga from 3.12 to 2.40 Å", "Ga–S from 4.07 to 2.32 Å", "Ga–S from 4.07 to 2.32 Å"]}, "path": {"about": "From above to below, in r²SCAN+rVV10, without the finer mesh. Energies count from the landing from above, and the images' include the smearing's entropy.", "steps": [{"minimum_eV": 0.0, "height_A": 2.96, "nearest_neighbours_A": {"Ga": [2.6, 2.6, 2.93], "S": [2.62, 2.62]}}, {"hop": "climbed", "top_eV": 1.08, "images_height_A": [2.96, 2.91, 2.39, 2.26, 2.11, 2.01, 1.92, 1.99], "images_eV": [0.0, 0.26, 1.07, 1.08, 0.65, 0.05, -0.59, -0.87], "images_cell_moment_muB": [0, 0, 0, 0, 0, 0, 0, 0]}, {"minimum_eV": -0.87, "height_A": 1.99, "nearest_neighbours_A": {"S": [2.51, 2.54], "Ga": [2.72, 2.79, 2.91, 2.97]}}, {"hop": "climbed", "top_eV": 0.46, "images_height_A": [1.99, 1.64, 1.65, 1.62, 0.91, 0.63, 0.57, 0.39], "images_eV": [-0.87, -0.58, -0.72, -0.58, -0.39, 0.01, 0.46, 0.41], "images_cell_moment_muB": [0, 0, 0, 0, 0, 0, 0, 0], "its_dips_relaxed": [{"minimum_eV": -0.9, "height_A": 1.83, "nearest_neighbours_A": {"S": [2.48, 2.5], "Ga": [2.71, 2.85, 2.86, 2.98]}}]}, {"minimum_eV": 0.41, "height_A": 0.39, "nearest_neighbours_A": {"Ga": [2.49, 2.49, 2.67, 2.67, 2.96, 3.06], "S": [2.85, 2.93, 2.93]}}, {"hop": "climbed", "top_eV": "at one of its ends", "images_height_A": [0.39, 0.39, 0.39, 0.39, 0.39], "images_eV": [0.41, 0.41, 0.41, 0.41, 0.41], "images_cell_moment_muB": [0, 0, 0, 0, 0]}, {"minimum_eV": 0.41, "height_A": 0.39, "nearest_neighbours_A": {"Ga": [2.5, 2.51, 2.63, 2.73, 2.98, 3.04], "S": [2.8, 2.84]}}, {"hop": "climbed", "top_eV": 1.12, "images_height_A": [0.39, 0.24, -0.01, -0.01, 0.13, -0.08, -0.22, 0.15], "images_eV": [0.41, 0.56, 1.12, 1.06, 0.05, 0.48, 0.88, -0.2], "images_cell_moment_muB": [0, 0, 0, 0, 0, 0, 0, 0], "its_dips_relaxed": [{"minimum_eV": -0.2, "height_A": 0.15, "nearest_neighbours_A": {"Ga": [2.59, 2.59, 2.59, 2.65, 2.65, 2.65], "S": [2.73]}}]}, {"minimum_eV": -0.2, "height_A": 0.15, "nearest_neighbours_A": {"Ga": [2.59, 2.59, 2.59, 2.65, 2.65, 2.65], "S": [2.73]}}, {"hop": "climbed", "top_eV": 0.93, "images_height_A": [0.15, -0.23, -0.64, -0.63, -0.7, -1.57, -1.69, -1.62, -1.52], "images_eV": [-0.2, 0.88, 0.93, 0.76, 0.47, 0.48, 0.41, -0.36, -1.19], "images_cell_moment_muB": [0, 0, 0, 0, 0, 0, 0, 0, 0]}, {"minimum_eV": -1.19, "height_A": -1.52, "nearest_neighbours_A": {"S": [2.42, 2.42, 2.47], "Ga": [2.61, 2.93]}}, {"hop": "climbed", "top_eV": 0.45, "images_height_A": [-1.52, -1.61, -1.69, -1.95, -2.23, -2.56], "images_eV": [-1.19, -0.62, 0.34, 0.45, -0.08, -0.54], "images_cell_moment_muB": [0, 0, 0, 0, 0, 0]}, {"minimum_eV": -0.54, "height_A": -2.56, "nearest_neighbours_A": {"S": [2.37, 2.52, 2.55], "Ga": [2.64, 2.92]}}, {"hop": "climbed", "top_eV": 0.96, "images_height_A": [-2.56, -2.45, -2.05, -1.85, -1.79, -1.75, -1.54, -1.52], "images_eV": [-0.54, 0.21, 0.96, 0.74, 0.8, 0.33, -0.63, -1.02], "images_cell_moment_muB": [0, 0, 0, 0, 0, 0, 0, 0], "its_dips_relaxed": [{"minimum_eV": 0.67, "height_A": -1.86, "nearest_neighbours_A": {"S": [2.41, 2.48, 2.48], "Ga": [2.75, 2.99, 3.06, 3.09]}}]}, {"minimum_eV": -1.02, "height_A": -1.52, "nearest_neighbours_A": {"S": [2.41, 2.46, 2.49], "Ga": [2.68, 2.92]}}, {"hop": "climbed", "top_eV": 1.12, "images_height_A": [-1.52, -1.5, -1.49, -1.66, -2.18, -2.74, -3.43, -3.4], "images_eV": [-1.02, -1.05, -0.83, -0.25, -0.31, 0.35, 1.12, 0.95], "images_cell_moment_muB": [0, 0, 0, 0, 0, 0, 0, 0], "its_dips_relaxed": [{"minimum_eV": -0.43, "height_A": -2.03, "nearest_neighbours_A": {"S": [2.39, 2.44, 2.44], "Ga": [2.68]}}]}, {"minimum_eV": 0.95, "height_A": -3.4, "nearest_neighbours_A": {"S": [2.41, 2.45, 2.46], "Ga": [2.6]}}], "crosses_this_far_from_the_axis_A": 0.9, "higher_paths_tops_eV": [1.4, 1.4]}, "structures": {"about": "Cartesian positions in Å, from r²SCAN+rVV10, of the guest and of 24 of the sheet's atoms about its way.", "cell": [[14.308, 0.0, 0.0], [-7.154, 12.391, 0.0], [0.0, 0.0, 19.0]], "empty": ["Ga -1.56 0.90 1.17", "Ga -1.74 1.00 -1.29", "S 0.00 0.00 -2.47", "S -1.74 2.99 2.26", "S -1.79 3.10 -2.29", "Ga 0.00 -1.80 1.17", "Ga 0.00 -2.01 -1.29", "S 1.72 -3.00 2.26", "S 1.79 -3.10 -2.29", "Ga 1.56 0.90 1.17", "Ga 1.74 1.00 -1.29", "S 3.46 0.01 2.26", "S 3.58 0.00 -2.29", "Ga 0.00 4.12 1.22", "Ga 0.00 4.14 -1.22", "S 1.74 2.99 2.26", "S 1.79 3.10 -2.29", "Ga 3.57 -2.06 1.22", "Ga 3.59 -2.07 -1.22", "Ga 5.32 1.03 1.24", "S -3.46 0.01 2.26", "S -3.58 0.00 -2.29", "S -1.72 -3.00 2.26", "S -1.79 -3.10 -2.29"], "landing_from_above": ["Zr 0.95 -0.54 2.85", "Ga -1.33 0.77 1.56", "Ga -1.68 0.97 -0.98", "S -0.02 0.01 -2.43", "S -1.75 3.07 2.31", "S -1.78 3.04 -2.17", "Ga -0.15 -1.92 0.93", "Ga -0.03 -2.10 -1.47", "S 1.79 -2.98 2.42", "S 1.84 -3.13 -2.38", "Ga 1.58 1.09 0.92", "Ga 1.81 1.08 -1.47", "S 3.48 -0.06 2.42", "S 3.63 -0.03 -2.38", "Ga -0.01 4.13 1.23", "Ga 0.01 4.13 -1.22", "S 1.79 3.04 2.24", "S 1.78 3.19 -2.44", "Ga 3.59 -2.07 1.24", "Ga 3.55 -2.05 -1.23", "Ga 5.31 1.06 1.23", "S -3.53 -0.02 2.31", "S -3.52 0.03 -2.17", "S -1.74 -3.07 2.24", "S -1.87 -3.13 -2.44"], "landing_from_below": ["Zr 1.78 1.07 -3.08", "Ga -1.53 0.66 1.19", "Ga -1.75 1.00 -1.27", "S -0.29 -0.15 -2.80", "S -1.72 2.88 2.16", "S -1.80 3.10 -2.31", "Ga -0.16 -1.57 1.20", "Ga -0.01 -1.97 -1.25", "S 1.64 -2.92 2.18", "S 1.79 -3.09 -2.27", "Ga 1.76 0.91 1.65", "Ga 2.42 1.37 -0.57", "S 3.70 -0.07 2.57", "S 3.83 -0.19 -2.60", "Ga 0.05 4.02 1.22", "Ga -0.01 4.14 -1.26", "S 1.77 3.14 2.49", "S 1.75 3.49 -2.72", "Ga 3.55 -2.00 1.28", "Ga 3.58 -2.09 -1.19", "Ga 5.31 0.97 1.26", "S -3.55 -0.03 2.24", "S -3.61 0.00 -2.28", "S -1.78 -3.04 2.23", "S -1.80 -3.10 -2.27"], "deepest_minimum": ["Zr 0.00 0.00 -0.02", "Ga -1.73 1.00 1.63", "Ga -1.87 1.08 -1.55", "S 0.00 0.00 -2.76", "S -1.82 3.18 2.44", "S -1.81 3.20 -2.44", "Ga 0.00 -2.00 1.63", "Ga 0.00 -2.16 -1.55", "S 1.85 -3.17 2.44", "S 1.87 -3.17 -2.44", "Ga 1.73 1.00 1.63", "Ga 1.87 1.08 -1.55", "S 3.67 -0.02 2.44", "S 3.68 -0.03 -2.44", "Ga 0.00 4.07 1.26", "Ga 0.00 4.08 -1.23", "S 1.82 3.18 2.44", "S 1.81 3.21 -2.44", "Ga 3.52 -2.03 1.26", "Ga 3.53 -2.04 -1.23", "Ga 5.35 1.03 1.23", "S -3.67 -0.02 2.44", "S -3.68 -0.03 -2.44", "S -1.85 -3.17 2.44", "S -1.87 -3.17 -2.44"], "top_of_the_path": ["Zr 1.69 0.97 -3.01", "Ga -1.54 0.69 1.11", "Ga -1.77 0.99 -1.38", "S -0.49 -0.10 -3.10", "S -1.73 2.89 2.12", "S -1.82 3.13 -2.32", "Ga -0.16 -1.54 1.20", "Ga 0.18 -1.65 -1.32", "S 1.63 -2.90 2.15", "S 1.83 -3.06 -2.29", "Ga 1.80 0.88 1.82", "Ga 1.98 0.87 -0.50", "S 3.75 -0.09 2.64", "S 3.79 -0.16 -2.46", "Ga 0.05 4.01 1.19", "Ga 0.01 4.12 -1.28", "S 1.77 3.12 2.50", "S 1.75 3.43 -2.72", "Ga 3.57 -2.00 1.30", "Ga 3.62 -2.13 -1.17", "Ga 5.33 0.98 1.30", "S -3.51 -0.02 2.20", "S -3.67 0.00 -2.30", "S -1.79 -3.05 2.26", "S -1.70 -3.03 -2.19"]}, "notes_on_the_results": {"doubts": ["The finer k-mesh moved r²SCAN+rVV10's barrier from 1.12 to 1.37 eV, so it probably depends on the cell's size too."]}, "run_times": ["relaxation with r²SCAN+rVV10 in our DFT code (4 atoms): 8 s on 8 vCPUs (AMD EPYC).", "starting structures, relaxed by the learned potential PET-MAD-S 1.6 (63 atoms): 28 s on 4 vCPUs (AMD EPYC).", "r²SCAN+rVV10 relaxations in our DFT code, with searches for lower electronic states, 41 runs (63 to 64 atoms): 27 to 617 s each on 16 vCPUs (AMD EPYC, Intel Xeon).", "a search for resting places and paths, by the learned potential PET-MAD-S 1.6 (64 atoms): 1,649 s on 8 vCPUs (AMD EPYC).", "r²SCAN+rVV10 climbing elastic band in our DFT code, with a search for lower electronic states at its top, 14 runs (64 atoms): 67 to 1,248 s each on 16 vCPUs (AMD EPYC, AMD EPYC 9755, Intel Xeon).", "single points in our DFT code, with searches for lower electronic states, by r²SCAN+rVV10, rev-vdW-DF2, RPBE, 6 runs (1 to 64 atoms): 46 to 1,189 s each on 16 vCPUs (AMD EPYC, Intel Xeon).", "HSE06+rVV10 single point in our DFT code, started from r²SCAN+rVV10's, with searches for lower electronic states, 5 runs (1 to 64 atoms): 20 to 35 s each on one H100.", "single points in our DFT code, with searches for lower electronic states, by r²SCAN+rVV10 (63 atoms): 53 s on 16 vCPUs (AMD EPYC).", "r²SCAN+rVV10 single points of the free atom in our DFT code, from 2 starts of its spin, with searches for lower electronic states (1 atoms): 91 s on 8 vCPUs (AMD EPYC).", "rev-vdW-DF2 single points of the free atom in our DFT code, from 2 starts of its spin, with searches for lower electronic states (1 atoms): 201 s on 8 vCPUs (Intel Xeon).", "RPBE single points of the free atom in our DFT code, from 2 starts of its spin, with searches for lower electronic states (1 atoms): 61 s on 8 vCPUs (AMD EPYC).", "HSE06+rVV10 single points of the free atom in our DFT code, from 2 starts of its spin, with searches for lower electronic states (1 atoms): 559 s on 8 vCPUs (Intel Xeon).", "HSE06+rVV10 single point in our DFT code, started from r²SCAN+rVV10's, with searches for lower electronic states (63 atoms): 15 s on one H200.", "r²SCAN+rVV10 relaxation of the solid metal in our DFT code (2 atoms): 34 s on 8 vCPUs (Intel Xeon)."]}